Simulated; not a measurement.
{"formula": "C16H20Cl2CuN4O10", "space_group": "P-1", "property": "Bader charges", "method": {"name": "r²SCAN+rVV10, with Bader's analysis of the density", "program": "our DFT code", "known_error": "In our tests on over 100 crystals, our DFT code's and VASP's mean charges of an element differed by 0.01 e in the median, and by about 0.3 e at most, in perchlorates, where our DFT code's match a calculation with all the electrons."}, "notes": ["Sites are numbered by element in the order of the structure's list, and are given only where an element's atoms differ by 0.05 e or more.", "A Bader charge is not an oxidation state: in a salt it's usually smaller, and in an alloy it also counts how the atoms share the space.", "Our own script averages the atoms' charges, and gives any maximum of the density on a bond between two like atoms of a non-metal or metalloid to those atoms.", "The remaining notes are on the crystal's structure and ground state.", "Without a U, the gap in r²SCAN+rVV10 of a compound with moments on an open d shell can be several times too narrow.", "r²SCAN+rVV10 can choose the wrong magnetic order, or give one to a crystal that really has none."], "caution": "The crystal's structure or ground state is in some doubt; see the notes after the results.", "structure": {"cell": {"a": 7.667, "b": 8.016, "c": 8.874, "alpha": 73.62, "beta": 72.94, "gamma": 76.21}, "sites": [["N", "2i", 0.0462, 0.1766, 0.0953], ["N", "2i", 0.28, 0.9443, 0.6292], ["H", "2i", 0.1168, 0.3501, 0.5134], ["H", "2i", 0.1323, 0.5786, 0.202], ["H", "2i", 0.1808, 0.5061, 0.7068], ["H", "2i", 0.2985, 0.2156, 0.4012], ["H", "2i", 0.3231, 0.1363, 0.9784], ["H", "2i", 0.3162, 0.8105, 0.8582], ["H", "2i", 0.3317, 0.9325, 0.5125], ["H", "2i", 0.3458, 0.3241, 0.5311], ["H", "2i", 0.3935, 0.3883, 0.0454], ["H", "2i", 0.3823, 0.6813, 0.7122], ["Cu", "1a", 0, 0, 0], ["C", "2i", 0.0645, 0.5826, 0.7749], ["C", "2i", 0.0922, 0.7278, 0.815], ["C", "2i", 0.1101, 0.4633, 0.1743], ["C", "2i", 0.2166, 0.2182, 0.0491], ["C", "2i", 0.2141, 0.1046, 0.6561], ["C", "2i", 0.2459, 0.2572, 0.5153], ["C", "2i", 0.2539, 0.3597, 0.0873], ["C", "2i", 0.2779, 0.7852, 0.7584], ["O", "2i", 0.1339, 0.133, 0.7941], ["O", "2i", 0.1794, 0.7487, 0.3967], ["O", "2i", 0.3149, 0.8088, 0.1136], ["O", "2i", 0.4226, 0.915, 0.2879], ["O", "2i", 0.4837, 0.6091, 0.2941], ["Cl", "2i", 0.3493, 0.7694, 0.2737]], "relaxed_in": "r²SCAN+rVV10", "starting_structure": "a measured one from the Crystallography Open Database"}, "values": {"mean_charges_e": {"N": -1.32, "H": 0.13, "Cu": 1.19, "C": 0.36, "O": -1.09, "Cl": 3.3}, "charges_of_unlike_sites_e": {"H1": 0.08, "H2": 0.11, "H3": 0.1, "H4": 0.05, "H5": 0.13, "H6": 0.09, "H7": 0.49, "H8": 0.09, "H9": 0.08, "H10": 0.09, "C1": 0.01, "C2": 0.52, "C3": -0.03, "C4": 0.53, "C5": 1.51, "C6": -0.03, "C7": -0.01, "C8": 0.36, "O1": -1.23, "O2": -1.06, "O3": -1.06, "O4": -1.04, "O5": -1.06}, "mean_basin_volumes_Å3": {"N": 12.8, "H": 5.5, "Cu": 10.8, "C": 9.0, "O": 16.1, "Cl": 5.4}}, "ground_state": {"method": "r²SCAN+rVV10", "program": "our DFT code", "energy_above_hull_meV_per_atom": 500, "magnetic_order": "ferromagnetic", "kind_of_order_is_decided_in_this_method": false}, "notes_on_the_results": {"notes": ["The remaining notes are on the crystal's structure and ground state.", "The magnetic order is undecided, since the lowest states are too close to rank with confidence. The spins lie 7.7 Å or more apart and hardly couple, so they would be paramagnetic at all but the lowest temperatures."]}, "run_times": {"this_property": ["Our DFT code, r²SCAN+rVV10 single point with Bader charges (53 atoms, 96 k-points, spin-polarised): 98 s on 16 vCPUs (AMD EPYC)."]}}